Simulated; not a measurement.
{"formula": "BaHgBe2F8", "space_group": "C2/m", "property": "spin–orbit splittings at the band edges", "method": {"name": "r²SCAN with spin–orbit coupling", "program": "dft", "known_error": "In our tests on 11 semiconductors with no atom heavier than tellurium, r²SCAN's split-off energies were typically 5% under the measured ones (in Carrier and Wei, arXiv:cond-mat/0403409), while its gaps are usually too narrow, and its spin splittings have had only one test against measurement (Sakano et al., arXiv:1205.3005)."}, "notes": ["The bands, and so the gap, were made self-consistent with spin–orbit coupling, with no atom moved.", "The crystal has an inversion, which with time reversal keeps every level twofold, so no band's spins are split.", "Coordinates of k are in the reciprocal axes of the conventional cell.", "The remaining notes are on the crystal's structure and ground state.", "The gap of a halide in r²SCAN is typically 25 to 35% too narrow, by our tests.", "With spin–orbit coupling a gap in r²SCAN is usually too narrow, so it needn't be nearer the real one than the gap without."], "structure": {"cell": {"a": 7.758, "b": 5.361, "c": 8.292, "beta": 94.96}, "sites": [["Ba", "2a", 0, 0, 0], ["Hg", "2c", 0, 0, 0.5], ["Be", "4i", 0.4007, 0, 0.7332], ["F", "4i", 0.2808, 0, 0.575], ["F", "4i", 0.3205, 0, 0.8997], ["F", "8j", -0.0138, 0.2617, 0.2684]], "relaxed_in": "r²SCAN", "starting_structure": "a calculated one from the Alexandria database"}, "values": {"r²SCAN_gap_without_the_coupling_eV": 4.19, "r²SCAN_gap_with_the_coupling_eV": 4.07, "valence_top_at": "zone-boundary point k = (0.5, 0.5, −0.5)", "conduction_bottom_at": "Γ", "valence_spin_splitting_meV": 0, "valence_spin_splitting_coefficient_α_eV_Å": 0, "conduction_spin_splitting_meV": 0, "conduction_spin_splitting_coefficient_α_eV_Å": 0}, "ground_state": {"method": "r²SCAN", "program": "dft", "energy_above_hull_meV_per_atom": 51, "magnetic_order": "none"}, "notes_on_the_results": {"notes": ["Without the coupling, neither edge is a threefold level that lies clear of the other bands, so no split-off energy is given."]}, "run_times": {"this_property": ["r²SCAN+SOC single point with band energies (12 atoms, 63 k-points, with a search for the band edges over many further k-points): 15 s on 16 vCPUs (Intel Xeon)."]}}